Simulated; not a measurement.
{"formula": "Sr2Fe2O5", "space_group": "Ima2", "property": "surface energy and band edges", "of": {"face": "(1 0 0)", "terminations": ["FeO, with O at 1.71 Å beneath it as cut", "O, with Sr at 0.48 Å beneath it as cut"]}, "method": {"name": "r²SCAN+U (U = 2.5 eV on Fe) on a slab, with HSE06 for the band edges that are marked so", "program": "dft"}, "notes": ["The cut breaks 6.3 Fe–O (1.86 Å) and 6.3 Sr–O (2.47 Å) bonds per nm², for the two new faces together.", "The slab's two sides differ, so its energy and stress are their means, and any pair of numbers is in the order of the terminations.", "With a U, the d or f electrons at a face may have several states, and no other was sought.", "The slab is bare and stoichiometric. A learned potential (PET-OMat) chose its cut and starting positions, from which r²SCAN+U relaxed it, with its middle held.", "The remaining notes are on the crystal's structure and ground state.", "In our tests on oxides, the gap in r²SCAN with a U missed measured ones by 0.5 eV on average, and was about as often too wide as too narrow.", "r²SCAN+U can choose the wrong magnetic order, or give one to a crystal that really has none."], "caution": "Some of these results are doubtful; see the notes after them.", "values": {"mean_surface_energy_J_per_m2": null, "ionisation_energy_eV": null, "electron_affinity_eV": null}, "structure": {"cell": {"a": 15.473, "b": 5.708, "c": 5.543}, "sites": [["Sr", "8c", 0.1087, 0.017, 0], ["Fe", "4a", 0, 0, 0.4953], ["Fe", "4b", 0.25, 0.5683, 0.0356], ["O", "4b", 0.25, 0.6408, 0.3698], ["O", "8c", 0.0086, 0.7474, 0.2468], ["O", "8c", 0.1397, 0.0514, 0.4808]], "relaxed_in": "r²SCAN+U (U = 2.5 eV on Fe)", "starting_structure": "a calculated one from the Materials Project", "slab": {"atoms": 72, "thickness_A": 30.9, "surface_cell": {"a": 5.54, "b": 5.71, "gamma": 90.0}}}, "ground_state": {"method": "r²SCAN+U", "program": "dft", "energy_above_hull_meV_per_atom": 0, "magnetic_order": "antiferromagnetic"}, "notes_on_the_results": {"notes": ["The slab, or the cell that it's set against, may not have kept the crystal's state of spins and orbitals, since the slab has under a quarter of that cell's gap. So its figures are unreliable, and none is given as a value."], "on_the_method": {"known_error": "None applies, since it gives no value."}}, "run_times": {"this_property": ["The learned potential PET-OMat, first guess at the structure, which DFT may not use (36 atoms): 13 s on 4 vCPUs (AMD EPYC).", "The learned potential PET-OMat, screening and relaxations of candidate slabs, 5 runs: from 1.9 min (at most 96 atoms, 1 face) to 9.8 min (at most 200 atoms, 7 faces) on 16 vCPUs (AMD EPYC), summing to 19 min.", "r²SCAN+U single point, 22 runs (spin-polarised): from 27 s (36 atoms, 32 k-points) to 35 min (108 atoms, 40 k-points, cell with vacuum) on 16 vCPUs, summing to 2.9 h.", "r²SCAN+U single point, 2 runs (108 atoms, 40 k-points, spin-polarised, cell with vacuum): 25 to 34 min each on 32 vCPUs (AMD EPYC).", "r²SCAN+U relaxation in a fixed cell, 8 runs (spin-polarised, cell with vacuum): from 73 s (72 atoms, 3 k-points, 6 steps) to 30 min (108 atoms, 8 k-points, 11 steps) on 16 vCPUs (AMD EPYC), summing to 70 min.", "HSE06 single point with band energies (36 atoms, 18 k-points, bands at 3 k-points, spin-polarised): 85 s on 32 vCPUs (AMD EPYC).", "r²SCAN+U single point with band energies, 2 runs (spin-polarised): 22 s (36 atoms, 18 k-points, bands at 1 k-point) and 13 min (108 atoms, 8 k-points, bands at 22 k-points, cell with vacuum) on 16 vCPUs (AMD EPYC).", "HSE06 single point, 2 runs (72 atoms, spin-polarised, cell with vacuum): 5.7 min (3 k-points) and 26 min (8 k-points) on 16 vCPUs (AMD EPYC).", "HSE06 single point (36 atoms, 16 k-points, spin-polarised, cell with vacuum): 2.7 h on 16 vCPUs (AMD EPYC).", "Together these used 158 vCPU-hours.", "These runs were for 5 cuts of its faces together."]}}